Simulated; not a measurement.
{"formula": "FrAuH3", "space_group": "I4/mmm", "property": "electric field gradients and quadrupole couplings", "method": {"name": "r²SCAN", "program": "dft", "known_error": "These runs use's own PAW data, which differ from the ground state's."}, "notes": ["The gradients are for atoms at rest. Vzz is the tensor's principal value of largest size. A coupling is the size of eQVzz/h, for the isotope's tabulated quadrupole moment Q (Stone, IAEA, INDC(NDS)-0833, 2021). A site's number counts its element's sites in the structure's order.", "Spin–orbit coupling is left out, which can move the gradients at and beside Au. In our tests it moved some heavy elements' by next to nothing, and Bi's in Bi₂Se₃ by over half.", "We haven't compared a gradient at Fr with measurement, so the known error doesn't cover it.", "Our tests had no ²H.", "The remaining notes are on the crystal's structure and ground state.", "Nearly all the compounds of Fr from which the hull is built are copies of like elements' compounds, so a missing competing phase is likelier than usual.", "The gap in r²SCAN is typically 20 to 30% too narrow, by our tests."], "values": {"sites": {"Fr": {"Vzz_1e21_V_per_m2": 1.87, "asymmetry": 0.0}, "Au1": {"Vzz_1e21_V_per_m2": -96.6, "asymmetry": 0.0, "Vzz_axis": "along c (towards a neighbouring H)", "isotope": "197Au", "quadrupole_coupling_size_MHz": 1277, "highest_NQR_line_MHz": 639}, "Au2": {"Vzz_1e21_V_per_m2": 89.5, "asymmetry": 0.0, "Vzz_axis": "along c", "isotope": "197Au", "quadrupole_coupling_size_MHz": 1183, "highest_NQR_line_MHz": 592}, "H1": {"Vzz_1e21_V_per_m2": 1.09, "asymmetry": 0.0, "isotope": "2H", "quadrupole_coupling_size_MHz": 0.076, "highest_NQR_line_MHz": 0.057}, "H2": {"Vzz_1e21_V_per_m2": 1.14, "asymmetry": 0.04, "isotope": "2H", "quadrupole_coupling_size_MHz": 0.079, "highest_NQR_line_MHz": 0.06}}}, "structure": {"cell": {"a": 6.558, "c": 9.24}, "sites": [["Fr", "4d", 0, 0.5, 0.25], ["Au", "2a", 0, 0, 0], ["Au", "2b", 0, 0, 0.5], ["H", "4e", 0, 0, 0.1784], ["H", "8h", 0.3236, 0.3236, 0]], "relaxed_in": "r²SCAN", "starting_structure": "a guess, made by putting other elements into another crystal's structure, with its cell estimated from like compounds, by learned potentials and a fit to DFT's volumes"}, "ground_state": {"method": "r²SCAN", "program": "dft", "energy_above_hull_meV_per_atom": 0, "magnetic_order": "none"}, "notes_on_the_results": {"notes": ["By Löwdin's projections in the DFT code, Au1's d orbitals hold 9.73 electrons, and dxy + dx²−y² − (dxz + dyz)/2 − dz² is +0.23, with z along the axis of Vzz; Au2's d orbitals hold 9.45 electrons, and dxy + dx²−y² − (dxz + dyz)/2 − dz² is −0.39, with z along the axis of Vzz. These counts move charge from anions to cations, so they compare only between sites with like neighbours, and to about 0.03 electron. A positive imbalance makes Vzz more positive, but uneven p orbitals, which aren't counted, often outweigh it.", "The gradient at Au1 and Au2 is less sure than the known error says. Those of linear gold(I) were 11 to 38% too small, and those of square-planar gold(III) up to 1.9 mm/s off, most of all where the measured one is near zero."]}, "run_times": {"this_property": ["r²SCAN single point with electric field gradients (10 atoms, 192 k-points): 10 s on 4 vCPUs (Intel Xeon).", "r²SCAN single point (10 atoms, 192 k-points): 10 s on 4 vCPUs (Intel Xeon).", "Together these used 80 vCPU-seconds."]}}